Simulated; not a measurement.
{"formula": "Ca2CuZn", "space_group": "Amm2", "property": "optical response and colour of a metal", "method": {"name": "r²SCAN", "program": "dft", "known_error": "In our tests on 21 metals, its reflectance near 633 nm missed the measured one by 4 percentage points in the median, but by 19 to 28 in copper, TiN and AuAl₂, and in an earlier test by 38 in VN."}, "notes": ["The spectrum is that of independent particles, without local fields or spin–orbit coupling. The free electrons' damping isn't calculated, but taken as 0.1 eV. The transitions between bands are smeared by 0.1 eV, and their lifetimes, which would smooth peaks and dips, are left out.", "A reflectance is a flat surface's at normal incidence, and the colour is that of its mirror reflection in daylight. They and ε are means over polarisations. The film is free-standing and has that mean ε, and the sunlight is AM1.5G. The sphere is far smaller than the wavelength, and a value for a range is a mean over photon energy. The dip is the lowest clear local minimum from 390 to 750 nm, and its place is only rough.", "r²SCAN puts the filled d bands of Cu too high, so any transitions from them begin too low, in a true metal by some tenths of an eV.", "The lowest plasmon is taken as the first energy at which ε₁ rises through zero with an ε₂ under 2, or under 5 if that zero is sharp. The strongest peak of energy loss can lie far higher. Over 8 eV ε₁ often grazes zero, so the plasmon can be many eV wide, and another zero could have counted. Its energy hasn't been tested against measurement."], "values": {"unscreened_plasma_energy_of_free_electrons_eV": 4.87, "least_unscreened_plasma_energy_over_polarisations_eV": 3.66, "polarisation_of_plasmon_and_onset": "along a", "lowest_plasmon_eV": 10.55, "interband_onset_eV": null, "reflectance_percent": {"450 nm": 63, "550 nm": 67, "633 nm": 68, "650 nm": 69}, "permittivity_at_633_nm": {"ε1": -9.0, "ε2": 8.0}, "dip_in_reflectance": {"wavelength_nm": 580, "reflectance_percent": 65}, "interband_ε2": {"0.5 eV": 69, "0.75 eV": 44, "1 eV": 19, "1.25 eV": 19, "1.5 eV": 12, "2 eV": 7.7, "3 eV": 3.5, "5 eV": 2.9}, "plasmonic_quality_−ε1/ε2_at_633_nm": 1.1, "colour_CIELAB": {"L*": 86, "a*": -3, "b*": 3, "C*": 4}, "sunlight_absorbed_by_an_opaque_piece_percent": 27, "daylight_through_a_10_nm_film_percent": 44, "width_of_hyperbolic_range_eV": 0.0, "absorption_of_a_small_sphere_in_water_um2_per_um3": {"400 to 700 nm": 41, "700 to 1350 nm": 4.5}, "mean_interband_ε2_from_800_to_2500_nm": 29}, "structure": {"cell": {"a": 4.278, "b": 4.265, "c": 10.95}, "sites": [["Ca", "2a", 0, 0, 0], ["Ca", "2b", 0.5, 0, 0.2874], ["Cu", "2a", 0, 0, 0.7008], ["Zn", "2b", 0.5, 0, 0.5859]], "relaxed_in": "r²SCAN", "starting_structure": "a calculated one from the Open Quantum Materials Database"}, "ground_state": {"method": "r²SCAN", "program": "dft", "energy_above_hull_meV_per_atom": 4, "magnetic_order": "none"}, "notes_on_the_results": {"notes": ["The free electrons' plasma energy is 4.87 eV (6.0 along a, 4.7 along b and 3.7 along c). The plasmon is given for light polarised along a, where the crystal conducts best. With the transitions between bands, the lowest plasmon lies at 10.55 eV, where that polarisation's ε₁ rises through zero and ε₂, with the free electrons' part, is 0.45. By axis, the lowest plasmons are: none under 8 eV along a, none under 8 eV (a zero at 4.36 eV is too damped) along b and 5.36 eV along c.", "Up to 8 eV, the mean ε₂ of the transitions between bands has a local peak of 3.3 at 6.0 eV. For light polarised along a, the ε₂ of the transitions between bands is already over 1 at 0.3 eV, the lowest energy that is looked at, so no onset is given. A clear window, in which it stays under 1 just above the plasmon, is looked for only where the plasmon lies under 5 eV.", "At 633 nm, by axis, ε is −13 + 6.3i along a, −5.3 + 6.6i along b and −8.8 + 11i along c. Depending on the polarisation, it reflects 80% along a, 58% along b and 64% along c, a contrast of 22 points.", "Between 0.5 and 5 eV, a small sphere of it in water absorbs with its most prominent peak at 3.20 eV, where its cross-section for each volume is 103 μm² per μm³ and ε is −3.4 + 2.8i for the polarisation that absorbs most. The sphere's plasmon needs ε₁ near −3.5 and a small ε₂.", "From 5.36 eV to 6.02 eV, ε₁ is negative for one polarisation and positive for another, and that is the widest of several such stretches. But to count as hyperbolic it has to be larger in size than ε₂ in both, and no such range is 0.05 eV wide. Within that stretch it comes nearest at 5.80 eV, where ε is −0.36 + 2.9i along a, 0.42 + 3.3i along b and 0.12 + 3.4i along c."]}, "run_times": {"this_property": ["r²SCAN single point with independent-particle optics (4 atoms, 560 k-points, 140-point k-mesh for the optics, 66 bands, k·p interpolation between the k-points): 38 s on 4 vCPUs (AMD EPYC)."]}}